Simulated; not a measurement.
{"title": "Diffusion of Rh through Ti₂AlC, by Al vacancies", "series": ["Guests in Ti₂AlC, on the Al site", "Rh in conducting carbides, on a metal's site"], "method": "Plane-wave PAW DFT in our DFT code, in a neutral periodic cell of the ideal crystal, of fixed size, at 0 K, with no zero-point energy or spin–orbit coupling. The learned potential PET-OMat-S 1.0 proposed starting structures, and gives none of the values. r²SCAN relaxed them with quicker settings: a 2×2×2 k-mesh, a smearing of 0.2 eV, coarser grids, larger cores for a host's late metals, and plane waves that fade out around 390 eV. r²SCAN's energies are single points at those structures, on a 6×6×5 mesh (interpolated from a coarser one) with that cutoff at 450 eV and a search for lower electronic and magnetic states, and are extrapolated from a smearing of 0.1 eV to none. PBEsol, RPBE and optB86b-vdW gave single points on the coarse mesh, with spin only where r²SCAN has moments and with those structures stretched to each one's own lattice, and take r²SCAN's correction for the mesh.", "search": "The potential found 10 forms and tried 48 paths between them. r²SCAN then made 7 relaxations, screened the saddles that could matter by single points, and made 8 climbing-image elastic bands, from bent starts. No saddle's vibrations were calculated. The search allows one vacancy, within 6.1 Å of the guest, and at most one host atom on a wrong site, so it leaves out clusters of vacancies. This is diffusion through the perfect lattice, while in a real film grain boundaries are often much faster.", "definitions": "The migration barrier is the highest saddle of the lowest path found on which the guest can travel without end, over the defect's lowest form. The pair has to travel as a whole, so the vacancy must also get round the guest, or leave it and come back. A binding energy is positive where the two attract. The activation energies are the highest saddle over the lone guest on its site, with and without the cost of making the vacancy, and hold at low temperature while few guests are paired. But where a vacancy costs less than the binding energy, most guests on these sites are paired in equilibrium, so the one with equilibrium vacancies counts from the pair, and equals the migration barrier. Clusters aren't allowed for. A guest that prefers another sort of site has to pay that difference too. A removed host atom joins its own pure element (hexagonal close-packed Ti; face-centred cubic Al; diamond), so energies for different sites aren't for one equilibrium. A relaxation volume is by how much the defect would swell the crystal at a fixed shape (which the bulk modulus also assumes), and directions are on the conventional cell's three axes.", "known_errors": "Against measurements, the main method's activation energies with equilibrium vacancies, taken at a pure element's chemical potential or midway between the two and not at these records' narrower limits, were 51% off on average (2.25 eV, and at worst 101% too high, for Mo in MoSi₂) for 10 cases in TiC, ZrC, NbC, NiAl, MoSi₂, TiSi₂, CoSi₂ and TiN, and 9 were too high. That misses our mark for the values. The other functionals erred alike. The cell's size and the search's limits explain a part. The rest, which wasn't tested, is probably that real samples are off stoichiometry, and diffuse by clusters of defects or along boundaries. So diffusion in a real film may be many decades faster. The barrier wasn't checked apart from the other terms. In tests, a final mesh 1.6 times as dense moved 9 barriers by 0.01 eV on average (0.4% of their size, and 0.03 eV at most), and 21 vacancies' formation energies by 0.03 eV on average (1.4% of their size, and 0.13 eV at most). Cells of twice the size moved 14 barriers by 0.09 eV on average (3.0% of their size, and 0.39 eV at most), and 12 vacancies' formation energies by 0.07 eV on average (2.3% of their size, and 0.29 eV at most). VASP in our DFT code's place moved 7 barriers by 0.01 eV on average (0.3% of their size, and 0.02 eV at most), and 4 vacancies' formation energies by 0.01 eV on average (0.3% of their size, and 0.02 eV at most). The search can miss a lower path or form. Of 53 routes that a test searched again, twice as hard and with other potentials, 4 ended with a saddle or a resting form over 0.1 eV lower, and 2 with one that much higher, by up to 23% of the barrier. Binding energies are less sure in proportion. The denser mesh moved 7 of them by 0.03 eV on average (9% of their size, and 0.06 eV at most), and the larger cells moved 10 by 0.04 eV (10%, and 0.14 eV at most).", "host": {"name": "Ti₂AlC", "structure": "layered MAX phase", "space_group": "P6_3/mmc (194)", "r²SCAN lattice constants, Å": [3.055, 3.055, 13.717], "r²SCAN bulk modulus, GPa": 147, "supercell": "128 sites, at least 12.22 Å from their images", "formation energy, eV per atom": {"r²SCAN": -0.83, "PBEsol": -0.77, "RPBE": -0.74, "optB86b-vdW": -0.77}, "r²SCAN mean Bader charges, e": {"Ti": 1.45, "Al": -0.82, "C": -2.07}}, "values": {"migration barrier, eV": {"r²SCAN": 0.92, "PBEsol": 0.93, "RPBE": 0.83, "optB86b-vdW": 0.84}, "vacancy's formation energy, eV": {"against pure Al": {"r²SCAN": 3.05, "PBEsol": 3.01, "RPBE": 2.76, "optB86b-vdW": 3.0}}, "activation energy with equilibrium vacancies, eV": {"against pure Al": {"r²SCAN": 3.7, "PBEsol": 3.66, "RPBE": 3.36, "optB86b-vdW": 3.61}}, "binding energy of the lowest pair, eV": {"r²SCAN": 0.27, "PBEsol": 0.28, "RPBE": 0.23, "optB86b-vdW": 0.23}, "activation energy at a fixed concentration of vacancies, eV": {"r²SCAN": 0.65, "PBEsol": 0.65, "RPBE": 0.6, "optB86b-vdW": 0.62}, "r²SCAN binding energy of a pair 5.29 Å apart, partly with the quicker settings, eV": 0.13, "the path's highest hop that moves the guest": {"in which": "the guest moves 4.33 Å", "its top over the lowest pair, eV": {"r²SCAN": 0.36, "PBEsol": 0.34, "RPBE": 0.26, "optB86b-vdW": 0.26}}, "directions": "That barrier is for travel within the (0 0 1) plane or any equivalent. No way in all three dimensions was established. A vacancy that goes further than 6.1 Å from the guest wasn't tried, and might open more directions at that barrier.", "agreement": "r²SCAN, PBEsol, RPBE and optB86b-vdW put the migration barrier from 0.83 to 0.93 eV, a spread of 11% of r²SCAN's value."}, "rates": {"about": "Each is log₁₀ of a rate in s⁻¹, as ν exp(−E/kT) with that functional's energy. ν is 3.7 THz, the frequency in a sine-shaped well of the limiting hop's r²SCAN height, length and mass. That leaves out the entropy and the number of equivalent hops, which can add two or more decades, and an error of 0.1 eV is 0.75 decades at 400 °C.", "one pair's passages over the highest saddle": {"100 °C": {"r²SCAN": 0.2, "PBEsol": 0.1, "RPBE": 1.4, "optB86b-vdW": 1.2}, "400 °C": {"r²SCAN": 5.7, "PBEsol": 5.6, "RPBE": 6.4, "optB86b-vdW": 6.2}, "800 °C": {"r²SCAN": 8.3, "PBEsol": 8.2, "RPBE": 8.7, "optB86b-vdW": 8.6}}}, "the lowest form, in r²SCAN": {"form": "The guest lies off the sites, 0.73 Å from the nearest. Empty sites: Al (0.7 Å from the guest), Al (3.7 Å from the guest).", "guest's nearest atoms' distances, Å": {"Al": [2.54, 2.54, 3.04, 3.09], "Ti": [2.72, 2.73, 2.73, 2.73, 3.29, 3.29]}, "guest's Bader charge, e": -2.44, "guest's Bader volume, Å³": 30.5, "guest's moment, μB": 0.0, "relaxation volume, Å³": -3.7, "atoms around the guest (x y z from it, Å)": "Al -0.94 2.36 0.00; Al -2.51 -0.38 0.00; Ti 0.61 1.38 -2.27; Ti 0.61 1.38 2.27; Ti -0.91 -1.24 2.26; Ti -0.91 -1.24 -2.26; Al 2.12 2.17 0.00; Al -0.90 -2.95 0.00; Ti 2.13 -1.21 2.20; Ti 2.13 -1.21 -2.20"}, "the highest saddle, in r²SCAN": {"on a hop in which": "an atom of Al moves 3.49 Å", "that atom's nearest atoms' distances, Å": {"Al": [2.58], "Rh": [2.61], "Ti": [2.66, 2.66, 3.05, 3.05, 3.07, 3.07]}, "guest's nearest atoms' distances, Å": {"Al": [2.56, 2.61, 3.18], "Ti": [2.71, 2.71, 2.8, 2.8]}, "guest's moment, μB": -0.02, "relaxation volume, Å³": -1.7, "atoms around the guest (x y z from it, Å)": "Al 0.82 2.42 0.00; Al 1.89 -1.80 0.00; Ti 0.79 -1.13 2.33; Ti 0.79 -1.13 -2.33; Ti -0.69 1.47 2.28; Ti -0.69 1.47 -2.28; Al -2.22 2.27 0.00; Ti -2.22 -1.15 2.26; Ti -2.22 -1.15 -2.26"}, "path": {"about": "Energies here are r²SCAN's with the quicker settings, over form A, which is the lowest with the final ones. These hops can be repeated without end, and each round advances the guest by 2.65 Å along [1 2 0] on average.", "forms": {"A": {"energy, eV": 0.0, "form": "The guest lies off the sites, 0.73 Å from the nearest. Empty sites: Al (0.7 Å from the guest), Al (3.7 Å from the guest)."}}, "hops": [{"from": "A", "to": "A", "in which": "an atom of Al moves 3.49 Å", "top, eV": 0.93}, {"from": "A", "to": "A", "in which": "an atom of Al moves 3.06 Å and the guest moves 1.25 Å", "top, eV": 0.31}, {"from": "A", "to": "A", "in which": "the guest moves 4.33 Å", "top, eV": 0.36}]}, "run_times": ["r²SCAN relaxation of the perfect supercell, in our DFT code (128 atoms): 74 s on 16 vCPUs (AMD EPYC).", "r²SCAN single points at the full cutoff, on the fine mesh with a search for lower electronic states, and on the coarse mesh, in our DFT code, 2 runs (127 to 128 atoms): 404 to 512 s each on 32 vCPUs (AMD EPYC).", "single points in PBEsol, RPBE, optB86b-vdW, in our DFT code, 2 runs (127 to 128 atoms): 131 to 210 s each on 8 vCPUs (AMD EPYC, Intel Xeon).", "relaxations of a reference crystal or molecule in each functional, in our DFT code, 10 runs (1 to 8 atoms): 5 to 40 s each on 8 vCPUs (AMD EPYC).", "a search for forms and paths with the learned potential PET-OMat-S 1.0, which only proposes structures (127 atoms): 621 s on 8 vCPUs (Intel Xeon).", "a stretch of the search for the lowest path, which is many r²SCAN relaxations and elastic bands, in our DFT code (127 atoms): 1,182 s on one H100.", "r²SCAN single points at the full cutoff, on the fine mesh with a search for lower electronic states, and on the coarse mesh, in our DFT code, 5 runs (127 to 128 atoms): 51 to 88 s each on one H100.", "single points in PBEsol, RPBE, optB86b-vdW, in our DFT code, 2 runs (127 to 128 atoms): 31 to 78 s each on one H100.", "a search for single sites' forms with the learned potential PET-OMat-S 1.0, which only proposes structures, 2 runs (127 to 128 atoms): 99 to 171 s each on 4 vCPUs (AMD EPYC, Intel Xeon).", "r²SCAN relaxations of one site, in our DFT code, 2 runs (127 to 128 atoms): 98 to 696 s each on 8 vCPUs (AMD EPYC, AMD EPYC 9755)."]}